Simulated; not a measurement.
{"formula": "RbNbOBr4", "space_group": "C2", "property": "spin–orbit splittings at the band edges", "method": {"name": "r²SCAN with spin–orbit coupling", "program": "dft", "known_error": "In our tests on 11 semiconductors with no atom heavier than tellurium, r²SCAN's split-off energies were typically 5% under the measured ones (in Carrier and Wei, arXiv:cond-mat/0403409), while its gaps are usually too narrow, and its spin splittings have had only one test against measurement (Sakano et al., arXiv:1205.3005)."}, "notes": ["The bands, and so the gap, were made self-consistent with spin–orbit coupling, with no atom moved.", "Coordinates of k are in the reciprocal axes of the conventional cell.", "The remaining notes are on the crystal's structure and ground state.", "The gap of a halide in r²SCAN+rVV10 is typically 25 to 35% too narrow, by our tests."], "structure": {"cell": {"a": 13.089, "b": 4.034, "c": 7.834, "beta": 108.17}, "sites": [["Rb", "2a", 0, 0, 0], ["Nb", "2b", 0, 0.568, 0.5], ["O", "2b", 0, 0.0032, 0.5], ["Br", "4c", 0.142, 0.4947, 0.343], ["Br", "4c", 0.148, 0.4964, 0.8026]], "relaxed_in": "r²SCAN+rVV10", "starting_structure": "a calculated one, made by putting other elements into a structure from the Materials Project or the Crystallography Open Database and relaxing it with the learned potential PET-OMat"}, "values": {"r²SCAN_gap_without_the_coupling_eV": 2.19, "r²SCAN_gap_with_the_coupling_eV": 2.05, "valence_top_at": "near k = (0.08, 0, 0)", "conduction_bottom_at": "near k = (0.42, 0, 0.04)", "valence_spin_splitting_meV": 44, "valence_spin_splitting_coefficient_α_eV_Å": 0.56, "conduction_spin_splitting_meV": 17}, "ground_state": {"method": "r²SCAN+rVV10", "program": "dft", "energy_above_hull_meV_per_atom": 2, "magnetic_order": "none"}, "notes_on_the_results": {"notes": ["Without the coupling, neither edge is a threefold level that lies clear of the other bands, so no split-off energy is given.", "Spins at the valence edge: the band's two branches lie 44 meV apart. The edge lies 0.042 Å⁻¹ from Γ, where time reversal makes them meet, and 14 meV higher than the band there. Near Γ they part by 2αk, with a linear coefficient α of 0.56 eV Å roughly along [1 0 0] and next to nothing across it. The spins keep mostly to one axis, roughly along [1 0 −3]. Their component along it makes up 100% of their squared length, with each direction of k weighted by its splitting squared. Rashba's pattern makes up 40% of the spins' squared length, with the same weights.", "Spins at the conduction edge: the band's two branches lie 17 meV apart, with their spins along [2 0 −1]. The edge is a valley away from the k-points at which time reversal makes them meet, so it has no linear coefficient. Of such points the band comes nearest to the edge at the zone-boundary point k = (1, 0, 0), 12 meV higher, near which its branches part by 2αk, with α of 0.05 eV Å along [3 0 −1] and next to nothing across it."]}, "run_times": {"this_property": ["r²SCAN single point, 2 runs (7 atoms): 11 s (60 k-points) and 21 s (225 k-points) on 4 vCPUs (Intel Xeon).", "r²SCAN single point with band energies, 3 runs (7 atoms, 60 k-points): from 17 s (bands at 45 k-points) to 25 s (bands at 87 k-points) on 4 vCPUs (Intel Xeon), summing to 62 s.", "r²SCAN+SOC single point with band energies (7 atoms, 60 k-points, with a search for the band edges over many further k-points): 15 s on 16 vCPUs (AMD EPYC).", "Together these used 10 vCPU-minutes."]}}